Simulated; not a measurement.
{"formula": "C15H18Cl2S2", "space_group": "C2/c", "property": "effective masses", "method": {"name": "r²SCAN+rVV10 without spin–orbit coupling or phonons, as the bare bands' conductivity masses, averaged over each edge's carriers at 300 K", "program": "The DFT code and BoltzTraP2 26.3.1"}, "notes": ["A carrier's mass is the harmonic mean over directions.", "The distance to the next band is the least at one k-point, among the states within 0.1 eV of the edge.", "Coordinates of k are in the reciprocal axes of the conventional cell.", "The remaining notes are on the crystal's structure and ground state.", "In a crystal of molecules, the gap in r²SCAN+rVV10 was typically 35 to 45% narrower than by G₀W₀ in our tests."], "structure": {"cell": {"a": 20.371, "b": 4.982, "c": 15.929, "beta": 114.73}, "sites": [["C", "4e", 0, 0.1802, 0.25], ["C", "8f", 0.0593, 0.4076, 0.6507], ["C", "8f", 0.0689, 0.3387, 0.296], ["C", "8f", 0.0954, 0.4707, 0.7503], ["C", "8f", 0.1072, 0.1235, 0.4569], ["C", "8f", 0.1153, 0.3042, 0.3872], ["C", "8f", 0.1614, 0.3623, 0.807], ["C", "8f", 0.2047, 0.1571, 0.784], ["H", "8f", 0.005, 0.0471, 0.1983], ["H", "8f", 0.0007, 0.417, 0.6225], ["H", "8f", 0.0552, 0.1547, 0.4603], ["H", "8f", 0.0763, 0.2169, 0.633], ["H", "8f", 0.1105, 0.0874, 0.9401], ["H", "8f", 0.1496, 0.1593, 0.5258], ["H", "8f", 0.1813, 0.0434, 0.2789], ["H", "8f", 0.2065, 0.2012, 0.7178], ["H", "8f", 0.2397, 0.3498, 0.1636], ["S", "8f", 0.1909, 0.4972, 0.9159], ["Cl", "8f", 0.0834, 0.3406, 0.0833]], "relaxed_in": "r²SCAN+rVV10", "starting_structure": "a measured one from the Crystallography Open Database"}, "values": {"electron_mass_mₑ": 6.0, "electron_masses_by_direction_mₑ": {"at 7° from c": 3.3, "at 7° from the normal to the bc plane": 8.0, "along b": 14}, "electron_density_of_states_mass_mₑ": 5.8, "effective_density_of_conduction_states_at_300_K_per_cm3": 3.5e+20, "conduction_bottom_at": "zone-boundary point k = (1, 0, 0)", "distance_to_the_next_conduction_band_eV": 0.0, "hole_mass_mₑ": 9.7, "hole_masses_by_direction_mₑ": {"at 11° from a": 7.0, "along b": 7.5, "at 11° from the normal to the ab plane": 30}, "hole_density_of_states_mass_mₑ": 10, "effective_density_of_valence_states_at_300_K_per_cm3": 8.4e+20, "valence_top_at": "near k = (1, 0.37, −0.08)", "distance_to_the_next_valence_band_eV": 0.0}, "ground_state": {"method": "r²SCAN+rVV10", "program": "dft", "energy_above_hull_meV_per_atom": 107, "magnetic_order": "none"}, "notes_on_the_results": {"on_the_method": {"known_error": "We have no test on crystals of molecules or on bands as narrow as its electrons' and holes', whose masses depend strongly on the functional, and whose real carriers often hop as small polarons."}}, "run_times": {"this_property": ["r²SCAN+rVV10 single point with band energies, 6 runs (74 atoms, 24 k-points): from 10 s (bands at 2 k-points) to 64 s (bands at 320 k-points) on 16 vCPUs (Intel Xeon), summing to 3.6 min.", "BoltzTraP2, band interpolation and Boltzmann transport (74 atoms, 8 bands, 311 irreducible k-points): 5 s on 4 vCPUs (Intel Xeon).", "Together these used 59 vCPU-minutes."]}}